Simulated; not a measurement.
{"formula": "PtAg2", "space_group": "P-3m1", "property": "orbital make-up of the electronic states", "method": {"name": "r²SCAN, with Löwdin's projections of the states", "program": "our DFT code", "known_error": "In our tests on 61 crystals, our DFT code and VASP agreed within 0.05 eV on a centre and 1 point on a share nine times in ten, but another choice of orbitals often changes a share by 10 to 60% of itself, and typically moves a centre by 0.1 eV, or by 0.3 for an early metal's d and 0.7 for a metal's p."}, "notes": ["Our DFT code projects the states on free atoms' orbitals, made orthogonal by Löwdin's method, and our own script averages over energy, so counts and shares are approximate.", "A shell's centre is the mean energy of the middle 80% of its filled states, over all its element's atoms, and its marks are the means around their 10% and 90% points. Its count includes its share of the bonds, so a formally empty shell has one too.", "Energies are from the Fermi level, and states are counted down to −12 eV. A shell may have gaps between its marks, so its centre is a mean and needn't be a level. Weight in a distant band can pull a mark far out, and the centre too.", "Densities of states are of both spins, and are converged to about 5%, except beside narrow peaks and in dips. Those at the Fermi level are averaged over about 0.1 eV, so beside a steep edge they take in its tail.", "The rest of the states lies in shells that aren't named, such as most elements' outer s, or in no orbital, as between the atoms. Most metals' empty p shells aren't projected on, so their neighbours' counts and shares take in part of that weight.", "These states are calculated without spin–orbit coupling, which would split Pt 5d."], "values": {"filled_shells": {"Pt 5d": {"electrons_per_atom": 9.1, "centre_eV": -2.81, "lower_mark_eV": -5.5, "upper_mark_eV": -1.0}, "Ag 4d": {"electrons_per_atom": 9.9, "centre_eV": -4.73, "lower_mark_eV": -6.2, "upper_mark_eV": -3.0}}, "states_at_the_fermi_level_per_eV_per_atom": 0.35, "mean_states_per_eV_per_atom_in_ranges_from_the_fermi_level": {"−1.5 to 0 eV": 0.68, "−0.3 to 0 eV": 0.35, "0 to 0.3 eV": 0.34, "0 to 1.5 eV": 0.31}, "shares_at_the_fermi_level_percent": {"Pt 5d": 54, "Ag 4d": 8, "the rest": 38}, "states_at_the_fermi_level_per_eV_per_atom_of_its_element": {"Pt 5d": 0.57, "Ag 4d": 0.039}}, "structure": {"cell": {"a": 2.819, "c": 7.112}, "sites": [["Pt", "1a", 0, 0, 0], ["Ag", "2d", "1/3", "2/3", 0.3321]], "relaxed_in": "r²SCAN", "starting_structure": "a calculated one from the Alexandria database"}, "ground_state": {"method": "r²SCAN", "program": "our DFT code", "energy_above_hull_meV_per_atom": 0, "magnetic_order": "none"}, "notes_on_the_results": {"notes": ["Within 1.5 eV of the Fermi level the density of states, per eV and atom and averaged over about 0.1 eV, is highest (1.32) at the lower end of that range. Within 1.5 eV of the Fermi level it is lowest (0.27) at +1.45 eV."]}, "run_times": {"this_property": ["Our DFT code, r²SCAN single point with density of states (3 atoms, 980 k-points, 6,561-point k-mesh for the density of states): 13 s on 4 vCPUs (AMD EPYC)."]}}